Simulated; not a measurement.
{"material": "amorphous Zn₇₇Sn₂₃ oxide", "nominal_atomic_percent": {"O": 55.16, "Sn": 10.31, "Zn": 34.53}, "how_its_cells_were_made": "The learned potential PET-MAD-S 1.6 cooled 6 melts of about 99 atoms (starting temperature 3300 to 3500 K) at 72 to 77 K/ps, with its pressure corrected to DFT's, to 45% of their starting temperature, and then to 300 K in a few ps. VASP, in r²SCAN+rVV10 without spin, then relaxed each glass's atoms and volume at 0 K. Springs kept the hot anions from pairing. So fast a quench leaves more disorder than a real glass has, and the composition may really crystallise or unmix.", "cell": "Number 3 of 6. One cell's values scatter about the glass's.", "atoms_in_the_cell": {"O": 54, "Sn": 10, "Zn": 34}, "structure": {"method": "A learned potential's quench, last relaxed in r²SCAN+rVV10 by our DFT code.", "cubic_cell_side_angstrom": 10.705, "positions_angstrom": {"O": [[7.19, 5.14, 6.43], [6.96, 9.86, 0.65], [7.08, 0.7, 2.98], [4.88, 5.96, 4.16], [3.09, 1.27, 6.54], [5.55, 1.43, 0.91], [4.94, 3.25, 7.63], [8.32, 7.45, 8.63], [1.7, 0.77, 1.38], [8.87, 1.36, 0.26], [1.62, 8.59, 0.09], [9.11, 1.45, 4.88], [5.79, 7.96, 9.8], [0.53, 8.92, 7.89], [2.42, 4.32, 6.69], [4.09, 0.6, 3.4], [6.01, 0.02, 5.63], [8.09, 3.71, 1.62], [8.06, 5.42, 3.88], [5.79, 8.34, 6.89], [5.8, 0.34, 8.73], [3.17, 9.8, 8.7], [9.9, 6.48, 6.65], [10.59, 3.89, 5.72], [9.39, 5.43, 0.13], [1.54, 5.48, 1.61], [9.46, 8.85, 0.04], [9.82, 9.88, 2.66], [2.67, 3.52, 4.18], [2.99, 9.26, 5.94], [3.4, 6.86, 8.51], [3.64, 4.53, 10.12], [8.69, 10.05, 7.67], [3.03, 1.73, 9.65], [6.06, 2.97, 4.13], [1.88, 8.75, 2.88], [0.58, 1.72, 7.21], [7.18, 6.87, 1.37], [6.94, 2.93, 9.81], [8.08, 8.28, 5.29], [10.03, 7.01, 2.58], [0.76, 5.86, 8.87], [1.32, 0.99, 4.49], [10.65, 9.04, 5.16], [4.22, 6.66, 1.15], [7.55, 2.25, 6.78], [6.22, 5.51, 8.9], [0.59, 0.44, 9.68], [4.02, 9.77, 0.77], [1.7, 6.39, 4.95], [0.19, 3.17, 10.44], [5.55, 8.78, 3.21], [4.57, 3.6, 1.88], [8.9, 4.02, 8.44]], "Sn": [[9.54, 8.46, 6.75], [4.7, 6.26, 9.92], [8.82, 3.41, 10.41], [7.67, 8.08, 10.51], [5.47, 10.46, 2.09], [1.65, 2.6, 5.67], [2.35, 10.54, 10.42], [8.63, 5.63, 2.01], [7.17, 1.48, 4.9], [6.83, 3.76, 7.94]], "Zn": [[6.8, 10.11, 7.36], [9.51, 5.89, 8.65], [6.22, 8.72, 5.0], [9.04, 5.13, 5.51], [9.26, 8.34, 3.81], [3.28, 5.23, 4.92], [2.18, 0.03, 3.07], [0.16, 8.66, 1.47], [4.13, 2.56, 3.48], [6.9, 1.01, 10.2], [1.76, 8.34, 4.81], [8.45, 0.03, 1.69], [6.33, 4.85, 4.69], [0.06, 1.38, 0.71], [5.54, 6.95, 2.62], [4.32, 1.46, 8.04], [1.55, 7.64, 9.03], [1.78, 10.42, 7.17], [0.88, 5.49, 6.7], [0.97, 6.18, 3.24], [4.22, 2.69, 0.15], [6.78, 6.8, 7.48], [3.91, 8.31, 7.34], [4.93, 9.63, 9.68], [4.05, 0.08, 5.31], [9.93, 9.93, 9.19], [3.45, 4.32, 8.23], [3.29, 4.9, 1.63], [1.13, 2.23, 8.97], [0.76, 5.1, 10.64], [10.33, 0.14, 4.33], [3.0, 8.11, 1.47], [6.46, 2.8, 2.08], [9.51, 2.41, 6.64]]}}, "density": {"method": "The volume that VASP's r²SCAN+rVV10 gave after the learned potential's quench.", "known_error": "It was 4% from the measured density (root mean square) in 45 oxide glasses and dense films.", "g_per_cm3": 5.79}, "thermal_conductivity": {"method": "Calculated by the harmonic theory of Allen and Feldman, in r²SCAN+rVV10 without spin, by our plane-wave PAW DFT code. That relaxed the cell's atoms again at its volume, to 0.003 eV/Å, and found its force constants by perturbation theory, at 500 eV and Γ. They were interpolated to 4×4×4 wavevectors, with the long-ranged forces of the Born charges. A mode's diffusivity sums its couplings to the others by the heat flux, and we gave that sum's delta function a Gaussian's standard deviation of 0.97 meV, which is four spacings of the lower half of the modes. The modes have Bose–Einstein statistics, and the structure is frozen at every temperature. Anharmonicity, the long free paths of sound waves, any electrons' heat and a film's interfaces are left out.", "known_error": "It usually reads low, and it failed its check on films. For about 55 bulk oxide glasses at room temperature, it gave a median 0.8 of the measured value, and 0.65 to 1.1 for eight in ten. About a quarter of those were measured as diffusivities, which we multiplied by our own heat capacities. For 19 oxide and nitride films the median was 0.8 too, but that range was 0.5 to 1.6, and it predicted the changes between one laboratory's films no better than assuming none. In–Zn and In–Ga–Zn oxides read 0.45 to 0.75, and no oxide of Hf or Zr could be checked. Other temperatures are nearly unchecked, and the cold values can be much lower still, as Si₃N₄'s was at 100 K.", "at_300_k_w_per_m_k": 0.762, "along_x_y_and_z_at_300_k_w_per_m_k": [0.776, 0.719, 0.789], "by_temperature_w_per_m_k": {"100 K": 0.454, "150 K": 0.579, "200 K": 0.663, "250 K": 0.721, "300 K": 0.762, "400 K": 0.81, "500 K": 0.837, "600 K": 0.852}}, "dielectric_response": {"method": "Perturbation theory in r²SCAN+rVV10 by our DFT code, on a shifted 2×2×2 mesh, with the ions' part from the harmonic modes at Γ. One soft mode can dominate that part in a cell.", "known_error": "These weren't themselves checked against measurements. In 356 oxide cells both constants were a median 2% above those of a method in VASP, whose static constant erred by about 25% against measured oxides. That one was 1.6 to 1.8 times too high for five of nine films with much La or Zr, and only 0.4 to 0.6 of the four highest measured constants, those of Nb₂O₅, SrTa₂O₆, LaLuO₃ and a bismuth borate.", "electronic_dielectric_constant": 4.17, "static_dielectric_constant": 16.0, "mean_born_charges_e": {"O": -2.05, "Sn": 3.85, "Zn": 2.12}}, "run_times": ["r²SCAN+rVV10 relaxation, perturbation theory with a field and Allen–Feldman sums in our DFT code (98 atoms): 604 s on 16 vCPUs (AMD EPYC)."]}